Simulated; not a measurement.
{"formula": "Ba2ZrTiO6", "space_group": "Fm-3m", "property": "Seebeck coefficient against doping and temperature", "of": {"carriers": "electrons"}, "method": {"name": "Boltzmann equation at a constant relaxation time, on HSE06's bands with spin–orbit coupling, as our own script fitted them to its levels and r²SCAN's", "program": "The DFT code and BoltzTraP2 26.3.1"}, "notes": ["BoltzTraP2 interpolated the bands from 85 k-points that symmetry leaves distinct, and misses further points near the edges by about 1 meV.", "Each mass is that of one parabolic band with as many electrons and the same conductivity or Seebeck coefficient.", "While one sign of carrier conducts, the coefficient depends on how the relaxation time changes with energy, and not on its length. The second set of values has scattering in proportion to the density of states, which in doped crystals missed measurements by more, nearly always falling short, and sometimes had the wrong sign.", "Doping only moves the Fermi level in the static crystal's bands, which is crude at 10²¹ per cm³. Phonon drag and polarons are left out, and whether the crystal can be so doped or so heated isn't calculated.", "The remaining notes are on the crystal's structure and ground state.", "The gap in r²SCAN is typically 20 to 30% too narrow, by our tests."], "caution": "Some of these results are doubtful; see the notes after them.", "structure": {"cell": {"a": 8.191}, "sites": [["Ba", "8c", 0.25, 0.25, 0.25], ["Zr", "4a", 0, 0, 0], ["Ti", "4b", 0.5, 0.5, 0.5], ["O", "24e", 0.2573, 0, 0]], "relaxed_in": "r²SCAN", "starting_structure": "a calculated one from the Open Quantum Materials Database"}, "values": {"net_doping_per_cm3": [1e+18, 1e+19, 1e+20, 1e+21], "seebeck_coefficient_microvolt_per_K": {"300 K": [-594, -397, -212, -77], "600 K": [-698, -500, -305, -132], "900 K": [-751, -553, -356, -169]}, "seebeck_coefficient_with_scattering_by_density_of_states_microvolt_per_K": {"300 K": [-513, -318, -148, -43], "600 K": [-628, -430, -240, -94], "900 K": [-694, -496, -301, -133]}, "conductivity_over_relaxation_time_1e18_per_ohm_m_s": {"300 K": [0.039, 0.39, 3.9, 38], "600 K": [0.038, 0.38, 3.8, 37], "900 K": [0.037, 0.37, 3.7, 35]}, "fermi_level_above_the_conduction_band_bottom_eV": {"300 K": [-0.1, -0.04, 0.03, 0.16], "600 K": [-0.28, -0.16, -0.03, 0.14], "900 K": [-0.47, -0.29, -0.11, 0.11]}, "conductivity_mass_in_electron_masses": {"300 K": [0.72, 0.72, 0.72, 0.75], "600 K": [0.74, 0.74, 0.74, 0.77], "900 K": [0.77, 0.77, 0.77, 0.8]}, "seebeck_mass_in_electron_masses": {"300 K": [2.2, 2.2, 2.3, 2.7], "600 K": [2.4, 2.4, 2.5, 2.5], "900 K": [2.4, 2.4, 2.5, 2.4]}, "highest_power_factor_over_relaxation_time_1e10_W_per_m_K2_s": {"300 K": 23, "600 K": 64, "900 K": 100}, "doping_at_that_power_factor_per_cm3": {"300 K": 6e+20, "600 K": 9e+20, "900 K": 1e+21}, "seebeck_coefficient_at_that_power_factor_microvolt_per_K": {"300 K": -101, "600 K": -140, "900 K": -169}, "gap_of_these_bands_eV": 3.85}, "ground_state": {"method": "r²SCAN", "program": "dft", "energy_above_hull_meV_per_atom": 1, "magnetic_order": "none"}, "notes_on_the_results": {"notes": ["The bands are r²SCAN's, corrected by a fit to HSE06's own levels at 52 k-points. Near the edges the fit misses a point that is left out of it by about 1 meV, on average.", "The bands have a gap of 3.85 eV, against a gap of 2.79 eV in r²SCAN with spin–orbit coupling.", "Within 0.3 eV of their bottom, the conduction bands have minima at Γ (one valley, shared by 2 bands) and at Γ (one valley, 0.04 eV higher).", "The highest power factor is sought among the dopings of 10¹⁷ to 10²¹ per cm³ that give the coefficient the carriers' own sign, and leave the Fermi level within 0.5 eV of the gap. At 900 K it is still rising at one of those limits."], "on_the_method": {"known_error": "In our only tests with gaps over 1 eV in r²SCAN, on three oxides and TiCoSb, whose gaps reach 2.2 eV, it fell short of all 14 measured coefficients, typically by a third."}}, "run_times": {"this_property": ["r²SCAN+SOC single point with band energies, 2 runs (10 atoms, 4×4×4 k-mesh): 8 s (bands at 4 k-points) and 15 s (bands at 20 k-points) on 4 vCPUs (AMD EPYC).", "r²SCAN+SOC single point with band energies, 2 runs (10 atoms, 4×4×4 k-mesh): 7 s (bands at 26 k-points) and 10 s (bands at 59 k-points) on 16 vCPUs (AMD EPYC).", "Gaussian-process model of a hybrid's correction to the bands, 3 runs: 1 s each on 4 vCPUs (AMD EPYC), summing to 3 s.", "HSE06+SOC single point with band energies, 2 runs (10 atoms, 3×3×3 k-mesh, light settings): 44 s (bands at 20 k-points) and 74 s (bands at 28 k-points) on 16 vCPUs (AMD EPYC).", "BoltzTraP2, band interpolation and Boltzmann transport (10 atoms, 12 bands, 85 irreducible k-points): 6 s on 4 vCPUs (AMD EPYC).", "BoltzTraP2, band interpolation and search for valleys (10 atoms, 12 bands, 85 irreducible k-points): 4 s on 4 vCPUs (AMD EPYC).", "Together these used 38 vCPU-minutes."]}}